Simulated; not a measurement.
{"formula": "Ag2MgSnTe4", "space_group": "I-4", "property": "Seebeck coefficient against doping and temperature", "of": {"carriers": "holes"}, "method": {"name": "Boltzmann equation at a constant relaxation time, on HSE06's bands with spin–orbit coupling, as our own script fitted them to its levels and r²SCAN's", "program": "The DFT code and BoltzTraP2 26.3.1", "known_error": "In our tests on 16 doped crystals with gaps under 1 eV in r²SCAN, it missed 66 measured coefficients by 20 μV/K in the median, and nine in ten by under 70."}, "notes": ["BoltzTraP2 interpolated the bands from 169 k-points that symmetry leaves distinct, and misses further points near the edges by about 1 meV.", "Each mass is that of one parabolic band with as many holes and the same conductivity or Seebeck coefficient. Those are of the holes alone, and count the undoped crystal's own among them.", "The values without an axis are for grains of all orientations side by side.", "While one sign of carrier conducts, the coefficient depends on how the relaxation time changes with energy, and not on its length. The second set of values has scattering in proportion to the density of states, which in doped crystals missed measurements by more, nearly always falling short, and sometimes had the wrong sign.", "The highest power factor is sought among the dopings of 10¹⁷ to 10²¹ per cm³ that give the coefficient the carriers' own sign, and leave the Fermi level within 0.5 eV of the gap.", "Doping only moves the Fermi level in the static crystal's bands, which is crude at 10²¹ per cm³. Phonon drag and polarons are left out, and whether the crystal can be so doped or so heated isn't calculated.", "The remaining notes are on the crystal's structure and ground state.", "r²SCAN+rVV10 puts Cu's and Ag's filled d levels too high, so such a compound's gap is typically 0.6 to 1.1 eV too narrow, and can close.", "With spin–orbit coupling a gap in r²SCAN+rVV10 is usually too narrow, so it needn't be nearer the real one than the gap without."], "caution": "Some of these results are doubtful; see the notes after them.", "structure": {"cell": {"a": 6.453, "c": 12.691}, "sites": [["Ag", "2a", 0, 0, 0], ["Ag", "2c", 0, 0.5, 0.25], ["Mg", "2b", 0, 0, 0.5], ["Sn", "2d", 0, 0.5, 0.75], ["Te", "8g", 0.2481, 0.2499, 0.8759]], "relaxed_in": "r²SCAN+rVV10", "starting_structure": "a calculated one from the Alexandria database"}, "values": {"net_doping_per_cm3": [1e+18, 1e+19, 1e+20, 1e+21], "seebeck_coefficient_microvolt_per_K": {"300 K": [441, 256, 108, 34], "600 K": [560, 364, 185, 68], "900 K": [564, 428, 240, 96]}, "seebeck_coefficient_with_scattering_by_density_of_states_microvolt_per_K": {"300 K": [328, 158, 60, 7], "600 K": [464, 273, 115, 16], "900 K": [327, 338, 161, 30]}, "seebeck_coefficient_by_axis_microvolt_per_K": {"a": {"300 K": [454, 266, 108, 34], "600 K": [563, 367, 185, 66], "900 K": [557, 428, 239, 94]}, "c": {"300 K": [419, 240, 108, 34], "600 K": [554, 359, 185, 70], "900 K": [576, 428, 242, 102]}}, "conductivity_over_relaxation_time_1e18_per_ohm_m_s": {"300 K": [0.054, 0.52, 4.8, 36], "600 K": [0.048, 0.47, 4.5, 35], "900 K": [0.046, 0.43, 4.2, 33]}, "conductivity_over_relaxation_time_by_axis_1e18_per_ohm_m_s": {"a": {"300 K": [0.05, 0.5, 4.8, 36], "600 K": [0.047, 0.47, 4.5, 35], "900 K": [0.046, 0.43, 4.1, 33]}, "c": {"300 K": [0.062, 0.57, 4.8, 37], "600 K": [0.049, 0.49, 4.5, 36], "900 K": [0.047, 0.44, 4.2, 34]}}, "undoped_seebeck_coefficient_microvolt_per_K": {"600 K": -344, "900 K": -168}, "undoped_seebeck_coefficient_with_scattering_by_density_of_states_microvolt_per_K": {"600 K": -683, "900 K": -419}, "undoped_seebeck_coefficient_by_axis_microvolt_per_K": {"a": {"600 K": -376, "900 K": -209}, "c": {"600 K": -274, "900 K": -68}}, "undoped_conductivity_over_relaxation_time_1e18_per_ohm_m_s": {"600 K": 0.0005, "900 K": 0.019}, "undoped_conductivity_over_relaxation_time_by_axis_1e18_per_ohm_m_s": {"a": {"600 K": 0.00052, "900 K": 0.02}, "c": {"600 K": 0.00047, "900 K": 0.017}}, "undoped_carriers_of_each_sign_per_cm3": {"600 K": 3200000000000000.0, "900 K": 1.6e+17}, "fermi_level_below_the_valence_band_top_eV": {"300 K": [-0.06, 0.01, 0.11, 0.36], "600 K": [-0.19, -0.07, 0.08, 0.35], "900 K": [-0.35, -0.17, 0.03, 0.33]}, "conductivity_mass_in_electron_masses": {"300 K": [0.52, 0.54, 0.59, 0.78], "600 K": [0.59, 0.6, 0.63, 0.8], "900 K": [0.65, 0.65, 0.68, 0.85]}, "seebeck_mass_in_electron_masses": {"300 K": [0.66, 0.72, 0.85, 1.1], "600 K": [0.84, 0.85, 0.91, 1.2], "900 K": [0.93, 0.94, 0.97, 1.1]}, "highest_power_factor_over_relaxation_time_1e10_W_per_m_K2_s": {"300 K": 5.6, "600 K": 17, "900 K": 32}, "doping_at_that_power_factor_per_cm3": {"300 K": 9e+19, "600 K": 3e+20, "900 K": 6e+20}, "seebeck_coefficient_at_that_power_factor_microvolt_per_K": {"300 K": 112, "600 K": 116, "900 K": 125}, "gap_of_these_bands_eV": 0.89}, "ground_state": {"method": "r²SCAN+rVV10", "program": "dft", "energy_above_hull_meV_per_atom": 35, "magnetic_order": "none"}, "notes_on_the_results": {"notes": ["The bands are r²SCAN's, corrected by a fit to HSE06's own levels at 35 k-points. Near the edges the fit misses a point that is left out of it by about 2 meV, on average.", "The bands have a gap of 0.89 eV, against a gap of 0.50 eV in r²SCAN with spin–orbit coupling.", "Within 0.3 eV of their top, the valence bands have maxima at Γ (one valley) and at Γ (one valley, 0.05 eV lower).", "The undoped crystal's own electrons and holes change the coefficient by 10 μV/K or more up to 10¹⁸ per cm³ at 900 K, and the second set's often at heavier doping and lower temperature too. Those values hang on the gap, and on giving electrons and holes the same relaxation time.", "The undoped values hang on the gap, and the coefficient above all on the assumption that electrons and holes have the same relaxation time. At 600 K they hold only for a perfect crystal, since a real one's defects can outnumber so few carriers. At 300 K the gap is too wide for the sums to give them."]}, "run_times": {"this_property": ["r²SCAN single point, 2 runs (8 atoms): 8 s (32 k-points) and 17 s (128 k-points) on 4 vCPUs (AMD EPYC).", "r²SCAN single point with band energies, 2 runs (8 atoms, 5×5×5 k-mesh): 13 s (bands at 3 k-points) and 34 s (bands at 80 k-points) on 4 vCPUs (AMD EPYC).", "r²SCAN+SOC single point with band energies, 5 runs (8 atoms, 75 k-points): from 17 s (bands at 24 k-points) to 52 s (bands at 86 k-points) on 16 vCPUs (AMD EPYC), summing to 2.5 min.", "Gaussian-process model of a hybrid's correction to the bands, 3 runs: 1 to 2 s each on 4 vCPUs (AMD EPYC), summing to 4 s.", "HSE06+SOC single point with band energies, 2 runs (8 atoms, 16 k-points, light settings): 4.2 min (bands at 12 k-points) and 4.7 min (bands at 18 k-points) on 16 vCPUs (AMD EPYC).", "BoltzTraP2, band interpolation and Boltzmann transport (8 atoms, 10 bands, 169 irreducible k-points): 12 s on 4 vCPUs (AMD EPYC).", "BoltzTraP2, band interpolation and search for valleys (8 atoms, 10 bands, 169 irreducible k-points): 8 s on 4 vCPUs (AMD EPYC).", "Together these used 3.1 vCPU-hours."]}}